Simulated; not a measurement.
{"formula": "Cu2WS4", "space_group": "I-42m", "property": "self-trapping of a carrier as a small polaron", "of": {"carrier": "hole"}, "method": {"name": "r²SCAN+rVV10 supercell at one k-point, searched from several distortions in PBEsol, with the carrier's self-interaction avoided by taking its energy from an orbital of the distorted, neutral cell and its forces from a run with a twentieth of it", "program": "VASP 6.6.1, with our DFT code for the permittivities", "known_error": "In 34 cases in oxides and halides, of which only three were free holes, it agreed with measurement on whether a carrier traps itself."}, "notes": ["A starting distortion around a single atom was calculated for Cu and S, and for no other element.", "The values leave out spin–orbit coupling.", "The remaining notes are on the crystal's structure and ground state.", "r²SCAN+rVV10 puts Cu's and Ag's filled d levels too high, so such a compound's gap is typically 0.6 to 1.1 eV too narrow, and can close."], "values": {"trapping_energy_eV": 0.0}, "structure": {"cell": {"a": 5.393, "c": 10.119}, "sites": [["Cu", "4c", 0, 0.5, 0], ["W", "2a", 0, 0, 0], ["S", "8i", 0.239, 0.239, 0.1274]], "relaxed_in": "r²SCAN+rVV10", "starting_structure": "a measured one from the Crystallography Open Database"}, "ground_state": {"method": "r²SCAN+rVV10", "program": "our DFT code", "energy_above_hull_meV_per_atom": 39, "magnetic_order": "none"}, "repeats": [{"of": "the study of self-trapping", "report": ["Self-trapping wasn't repeated, since no localised state was found."]}], "notes_on_the_results": {"notes": ["The supercell has 56 atoms, and its images lie 10.8 Å apart. In that cell, at one mean-value k-point, away from Γ, VASP relaxed six starting distortions with PBEsol, in which none bound the hole, and then the likeliest of them with r²SCAN+rVV10. In r²SCAN+rVV10, at that k-point, the undistorted cell's highest filled orbital is 52% on Cu and 47% on S, counting only what lies within spheres about the atoms.", "No self-trapped hole was found. From the likeliest starting structure it spread too far to count as localised in both functionals, even when the forces that it exerts on the atoms were artificially increased. So the trapping energy is given as 0. A large polaron, wider than the cell, isn't ruled out."]}, "run_times": {"this_property": ["Our DFT code, r²SCAN single point, 2 runs (7 atoms): 7 s (75 k-points) and 10 s (245 k-points) on 4 vCPUs (AMD EPYC).", "Our DFT code, r²SCAN single point with band energies, 3 runs (7 atoms, 75 k-points): from 9 s (bands at 12 k-points) to 14 s (bands at 63 k-points) on 4 vCPUs (AMD EPYC), summing to 34 s.", "Our DFT code, r²SCAN DFPT Γ-point phonons, permittivity and Born charges with their ground state (7 atoms, 5×5×5 k-mesh, further k-points of its own for the field's response): 22 s on 16 vCPUs (AMD EPYC).", "pydefect, finite-size charge corrections, 2 runs: 2 to 3 s each on 4 vCPUs (AMD EPYC)."]}}